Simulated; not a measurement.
{"step": "CH2CH(C)O* → CHCH(C)O* + H*", "face": "Mo(111)", "about": "Part of a network of reactions for the thermal atomic layer deposition of Mo on itself. The slab was cut from the crystal at rev-vdW-DF2's lattice (a = 3.149 Å), and is 9.7 Å thick, with its lowest 50% of atoms held. In rev-vdW-DF2 its surface energy is 8% above that of the lowest face that was tried, (110). In rev-vdW-DF2's tests of this slab with Cl, CO and an adatom, a finer k-mesh than the energies' moved an energy of adsorption by up to 0.03 eV (1.5%), a wider cell (where the site was the same) by 0.010 eV (0.6%), and more held layers by 0.06 eV (3.7%), where the percentages are of those energies' mean size.", "method": "Plane-wave PAW DFT in our DFT code. rev-vdW-DF2 made the structures and vibrations, from starts that learned potentials proposed, and r²SCAN+rVV10, optB88-vdW and RPBE are single points on those structures. optB88-vdW is close kin to rev-vdW-DF2, so their agreement shows little, and RPBE has no dispersion, so it binds large fragments too weakly. A star marks what is adsorbed. Each fragment is alone in its cell on a clean face, where a film that grows is crowded and rough. Energies are electronic, with no zero-point energy unless they say so. The slab is Mo84, with its lowest 42 atoms held, in a cell of 1.20 nm² by 25 Å, with a dipole correction. Its k-mesh is 2×2 shifted for structures and 3×3 shifted for energies, which are extrapolated from a Gaussian smearing of 0.2 eV. Each energy had a search for lower electronic states. rev-vdW-DF2's also tested for a magnet, and the other methods have spin only where it found one. Wavenumbers are with the slab held still, so by the reduced mass the stretch of a bond to one of its atoms is too low, by up to about half where that atom is much the lighter. Reactants and products are each at their lowest found, and apart, from runs that aren't among those timed here. Atoms count as bonded within 1.22 times the sum of their covalent radii plus 0.1 Å, and hollows of different stacking aren't told apart.", "search": "The learned potential PET-MAD began 18 scans and 40 guesses with the bonds half made, and refined the lowest, which it also tried at 24 other places. Another learned potential climbed from 32 copies of the lowest tops. DFT tried 2 of the lowest paths, and a lower one may exist. Moves between sites and conformers are taken to be faster than the step. One calculator jumped between all these structures, which is the likely cause of any warning on its trajectory's energy.", "known_errors": ["Against 15 barriers of small molecules on Ru, Rh, Ir and NiAl, derived from measurements (three are those of functionals that match molecular beams, one of them RPBE), the mean absolute error was 0.41 eV (46% of the mean size) in rev-vdW-DF2, 0.50 (55%) in r²SCAN+rVV10, 0.35 (39%) in optB88-vdW and 0.16 (18%) in RPBE. On average rev-vdW-DF2 put the 7 from the gas 0.56 eV (77%) too low, the 5 splittings on the surface 0.29 eV (31%) too low and the 3 recombinations 0.28 eV (22%) too high. In rev-vdW-DF2, 29 differences between them of over 0.2 eV (0.87 on average) were 58% off, and 86% had the right sign. So rev-vdW-DF2 missed our pass mark (0.2 eV and 25%, with differences under 50% off and 85% right in sign). RPBE met it. Trends between faces are barely tested. No measured case had a halogen, a precursor or a large ligand, or was on Mo or a silicide.", "A random 162 steps were searched again on PET-MAD alone, about three times as hard and from another seed. In rev-vdW-DF2 its top was over 0.1 eV lower (about 14% of a typical barrier) in 24, and that much higher in 11. Only 10 of the lower ones were converged saddles that lead to the products, and those were at most 0.5 eV lower.", "As a test of the program alone, VASP made r²SCAN+rVV10 single points on the same structures for 1099 steps of smaller fragments without spin. Its barriers differed from our DFT code's by a mean 0.004 eV (0.6% of their mean size), and by at most 0.03."], "outcome": "The top is a saddle that was converged on DFT's forces, with a negative curvature along its mode. DFT relaxations from its two sides gave the structures before and after it. Those could stop at 0.05 eV/Å, so either may be a shelf and no true minimum.", "top_above_the_reactants_eV": {"rev-vdW-DF2": 0.63, "r²SCAN+rVV10": 0.7, "optB88-vdW": 0.7, "RPBE": 0.66, "range": "0.07 eV, 10% of their mean size (0.07 eV without RPBE)"}, "reaction_energy_eV": {"rev-vdW-DF2": -0.4, "r²SCAN+rVV10": -0.41, "optB88-vdW": -0.38, "RPBE": -0.4, "range": "0.03 eV, 8% of their mean size (0.03 eV without RPBE)", "signs": "agree"}, "rates": {"about": "By transition-state theory, at kT/h over the highest in free energy of the top and the two sides, with no tunnelling, diffusion or count of equivalent paths. Where two fragments meet, a constant is per site, and is to be multiplied by both coverages. The adsorbate's atoms vibrate harmonically on a rigid slab, with imaginary modes and those under 50 cm⁻¹ raised to that, which understates the entropy of what is loosely bound.", "°C": [200, 300, 400], "forward": {"rev-vdW-DF2_zero_point_change_to_the_top_eV": -0.12, "rev-vdW-DF2_prefactor_over_the_top_at_300_°C_per_s": "4.3e+12", "log10_rate_constant_per_s": {"rev-vdW-DF2": [7.2, 8.2, 8.9], "r²SCAN+rVV10": [6.4, 7.5, 8.3], "optB88-vdW": [6.4, 7.5, 8.3], "RPBE": [6.9, 7.9, 8.6], "range": [0.8, 0.7, 0.6], "range_without_RPBE": [0.8, 0.7, 0.6]}}, "backward": {"rev-vdW-DF2_zero_point_change_to_the_top_eV": 0.0, "rev-vdW-DF2_prefactor_over_the_top_at_300_°C_per_s": "5.9e+12", "log10_rate_constant_per_s": {"rev-vdW-DF2": [1.8, 3.8, 5.1], "r²SCAN+rVV10": [1.0, 3.1, 4.5], "optB88-vdW": [1.3, 3.3, 4.8], "RPBE": [1.5, 3.5, 4.9], "range": [0.8, 0.7, 0.6], "range_without_RPBE": [0.8, 0.7, 0.6]}}}, "in_rev-vdW-DF2": {"apart": {"CH2CH(C)O*": "C to 4 Mo; C to 2 Mo; O to 2 Mo", "CHCH(C)O*": "C to 4 Mo; C to 1 Mo; C to 3 Mo; O to 2 Mo", "H*": "H to 2 Mo"}, "along_the_path": {"before": {"eV_against_the_top_on_the_structures_mesh": -0.62, "parting_C4–H6_Å": 1.11, "bonded": "C to 4 Mo; C to 2 Mo; O to 2 Mo"}, "top": {"eV_against_the_top_on_the_structures_mesh": 0.0, "parting_C4–H6_Å": 1.58, "bonded": "C to 4 Mo; C to 1 Mo; C to 3 Mo; H to 2 Mo; O to 2 Mo"}, "after": {"eV_against_the_top_on_the_structures_mesh": -0.87, "parting_C4–H6_Å": 2.67, "bonded": "C to 4 Mo; C to 1 Mo; C to 3 Mo; H to 3 Mo; O to 2 Mo"}}, "at_the_top": {"bonds_to_the_slab_Å": {"C1–Mo(s)": [2.12, 2.17, 2.18, 2.25], "C2–Mo(s)": [2.69], "C4–Mo(s)": [2.28, 2.33, 2.52], "H6–Mo(s)": [1.93, 1.94], "O7–Mo(s)": [2.08, 2.19]}, "own_bonds_Å": {"C1–C2": 1.5, "C2–H3": 1.11, "C2–C4": 1.55, "C4–H5": 1.1, "C2–O7": 1.5}, "bader_charge_e": -2.27, "bader_charges_e": {"C1": -0.97, "C2": 0.4, "H3": 0.03, "C4": -0.54, "H5": 0.02, "H6": -0.18, "O7": -1.04}, "work_function_eV": {"clean": 4.27, "with_it": 4.12}, "d_band_centre_of_the_bonded_atoms_when_clean_eV": -0.17, "largest_move_of_a_slab_atom_Å": 0.24, "wavenumbers_cm-1": "968i 229 267 284 369 403 442 484 532 604 696 835 889 916 1019 1106 1189 1229 1342 2892 2957", "structure_Å": "C1 0.00 0.00 0.40; C2 -0.63 -0.86 1.46; H3 -0.52 -0.46 2.49; C4 0.10 -2.21 1.32; H5 0.35 -2.66 2.30; H6 -0.57 -3.61 0.97; O7 -2.11 -0.95 1.24; Mo(s) -0.51 -0.75 -1.58; Mo(s) 1.29 1.28 -0.68; Mo(s) -1.29 1.70 0.02; Mo(s) 1.84 -1.26 0.11; Mo(s) -2.04 -2.70 0.09; Mo(s) 0.37 -3.27 -0.68; Mo(s) -3.08 -0.28 -0.61"}}, "run_times": ["a search for a fragment's poses with the learned potential PET-MAD (91 atoms): 576 s on 16 vCPUs (AMD EPYC).", "a search for a step's saddles with the learned potential PET-MAD (91 atoms): 660 s on 16 vCPUs (Intel Xeon).", "rev-vdW-DF2 search for a saddle and its ends in our DFT code, with the learned potential PET-MAD choosing the steps (91 atoms): 1,488 s on 16 vCPUs (Intel Xeon).", "rev-vdW-DF2 relaxation of a slab in our DFT code (84 atoms): 71 s on 16 vCPUs (Intel Xeon).", "rev-vdW-DF2 single point on a slab in our DFT code, with a search for lower electronic states, 3 runs (84 to 91 atoms): 55 to 929 s each on 16 vCPUs (AMD EPYC, Intel Xeon).", "r²SCAN+rVV10 single point on a slab in our DFT code, with a search for lower electronic states, 2 runs (84 to 91 atoms): 183 to 1,645 s each on 16 vCPUs (AMD EPYC, Intel Xeon).", "optB88-vdW single point on a slab in our DFT code, with a search for lower electronic states, 2 runs (84 to 91 atoms): 81 to 88 s each on 16 vCPUs (AMD EPYC, Intel Xeon).", "RPBE single point on a slab in our DFT code, with a search for lower electronic states, 2 runs (84 to 91 atoms): 96 to 168 s each on 16 vCPUs (AMD EPYC, Intel Xeon).", "searches for saddles and their ends with a learned potential, and not DFT (91 atoms): 21 s on one shared H100.", "rev-vdW-DF2 force constants of an adsorbate by finite differences in our DFT code, 2 runs (91 atoms): 377 to 507 s each on 16 vCPUs (AMD EPYC)."]}